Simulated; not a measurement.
{"formula": "C8H6Br4", "space_group": "P2_1/c", "property": "refractive index and optical absorption", "method": {"name": "r²SCAN+rVV10 by independent particles, moved to HSE06's gap, without excitons, local fields, phonons or spin–orbit coupling", "program": "dft", "known_error": "In our tests on three crystals of molecules or rare-gas atoms the refractive index was 6 to 9% too high, partly because their relaxed cells are denser than the measured ones."}, "notes": ["Local fields, which are strong in a molecule or a molecular ion, would lower the index most along its bonds, and can halve the birefringence.", "The onsets rest on HSE06's gap, which is too narrow in such crystals, and leave out excitons, which lower a real edge and so take back much of that error, or reverse it. In our two tests, that gap lay 0.3 and 0.4 eV above the measured edge of absorption.", "Coordinates of k are in the reciprocal axes of the conventional cell.", "The remaining notes are on the crystal's structure and ground state.", "In a crystal of molecules, the gap in r²SCAN+rVV10 was typically 35 to 45% narrower than by G₀W₀ in our tests."], "values": {"refractive_index_at_long_wavelengths": 1.89, "electronic_permittivity": 3.58, "refractive_index_at_589_nm": 1.95, "refractive_index_at_589_nm_by_polarisation": {"at 3° from c": 1.8, "nearly perpendicular to the bc plane": 1.96, "along b": 2.09}, "birefringence_at_long_wavelengths": 0.249, "birefringence_at_589_nm": 0.289, "abbe_number": 20, "onset_of_direct_absorption_at_1_per_μm_eV": 4.16, "onset_above_band_gap_eV": 0.06, "onset_of_direct_absorption_at_10_per_μm_eV": 4.22, "direct_absorption_at_589_nm_per_μm": 0, "efficiency_of_an_ideal_solar_cell_0.5_μm_thick_by_direct_absorption_percent": 0.0}, "structure": {"cell": {"a": 6.559, "b": 8.759, "c": 9.07, "beta": 103.64}, "sites": [["C", "4e", 0.0716, 0.1103, 0.115], ["C", "4e", 0.1352, 0.61, 0.4714], ["C", "4e", 0.1529, 0.2223, 0.2369], ["C", "4e", 0.2061, 0.5024, 0.5834], ["H", "4e", 0.0381, 0.2555, 0.2999], ["H", "4e", 0.298, 0.185, 0.313], ["H", "4e", 0.3678, 0.5049, 0.6479], ["Br", "4e", 0.2258, 0.0829, 0.6482], ["Br", "4e", 0.332, 0.7447, 0.9344]], "relaxed_in": "r²SCAN+rVV10", "starting_structure": "a measured one from the Crystallography Open Database"}, "ground_state": {"method": "r²SCAN+rVV10", "program": "dft", "energy_above_hull_meV_per_atom": 140, "magnetic_order": "none"}, "notes_on_the_results": {"notes": ["Every transition is moved up by 0.75 eV, which makes the least direct gap 4.16 eV, as in HSE06. The band gap in HSE06 is 4.10 eV, and without phonons nothing is absorbed between the two.", "The transition across r²SCAN+rVV10's least direct gap, at the zone-boundary point k = (0.5, 0, 0), is weak: its Kane energy 2|p|²/m is 0.58 eV, as a mean over polarisations. The first transition at that point whose mean Kane energy is 1 eV or more lies 0.64 eV higher. But absorption is strong just above that gap, so the transition across the least direct gap doesn't describe the edge.", "Some polarisation reaches 1 per μm at 4.16 eV, and at 4.25 eV all of them do, a spread of 0.09 eV. The first polarisation lies along b and the last at 3° from c, 90° apart.", "Up to 11 eV, the mean ε₂, smoothed by 0.1 eV, has peaks of 2.9 at 4.4 eV, 4.5 at 5.0 eV, 2.9 at 7.1 eV and 4.5 at 9.3 eV."]}, "run_times": {"this_property": ["HSE06 single point with band energies (36 atoms, 12 k-points, bands at 8 k-points): 23 s on 16 vCPUs (Intel Xeon).", "r²SCAN+rVV10 single point with independent-particle optics (36 atoms, 36 k-points, 174 bands, k·p interpolation between the k-points): 48 s on 16 vCPUs (Intel Xeon).", "r²SCAN+rVV10 single point with independent-particle optics (36 atoms, 36 k-points, 1 k-point for the optics, 57 empty bands): 18 s on 16 vCPUs (Intel Xeon).", "Together these used 24 vCPU-minutes."]}}